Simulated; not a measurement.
{"formula": "Nb2RhSi2", "space_group": "C2/m", "property": "plasma frequency and Fermi velocity", "method": {"name": "r²SCAN", "program": "The DFT code and BoltzTraP2 26.3.1", "known_error": "In our tests on 28 metals, its plasma frequencies missed the measured ones by 13% in the median and were mostly too high, most of all in the magnets Fe and FeSn, at 1.7 and 2.6 times the measured."}, "notes": ["BoltzTraP2 interpolated the bands from 3120 irreducible k-points. The sums over the Fermi surface are at 300 K, without spin–orbit coupling. The plasma frequency is Drude's, unscreened. All electrons are taken to have one mean free path λ, which isn't calculated. Correlations that make electrons heavier are left out."], "structure": {"cell": {"a": 10.051, "b": 3.74, "c": 9.205, "beta": 119.1}, "sites": [["Nb", "4i", 0.0223, 0, 0.1846], ["Nb", "4i", 0.1904, 0, 0.6009], ["Rh", "4i", 0.2866, 0, 0.1369], ["Si", "4i", 0.3661, 0, 0.933], ["Si", "4i", 0.4745, 0, 0.6137]], "relaxed_in": "r²SCAN", "starting_structure": "a calculated one from the Alexandria database"}, "values": {"plasma_frequency_eV": 2.52, "rms_fermi_velocity_1e5_m_per_s": 3.37, "resistivity_times_mean_free_path_1e-16_ohm_m2": 27.9, "lowest_plasma_frequency_eV": 2.32, "highest_plasma_frequency_eV": 2.74, "resistivity_times_mean_free_path_along_best_axis_1e-16_ohm_m2": 24.1, "resistivity_times_mean_free_path_along_worst_axis_1e-16_ohm_m2": 31.9}, "ground_state": {"method": "r²SCAN", "program": "dft", "energy_above_hull_meV_per_atom": 57, "magnetic_order": "none"}, "notes_on_the_results": {"notes": ["The plasma frequency is 2.74 eV at 20° from the normal to the ab plane, 2.48 at 20° from a and 2.32 along b, with a root mean square of 2.52. On their own k-mesh, these sums have 0.32 states per eV and atom at the Fermi level.", "The resistivity times λ is 24.1 × 10⁻¹⁶ Ω m² at 18° from the normal to the ab plane, 28.9 at 18° from a and 31.9 along b, with a harmonic mean of 27.9."]}, "run_times": {"this_property": ["r²SCAN single point with band energies, 8 runs (10 atoms, 384 k-points): from 10 s (bands at 148 k-points) to 25 s (bands at 1,560 k-points) on 16 vCPUs (AMD EPYC), summing to 2.3 min.", "BoltzTraP2, band interpolation and Boltzmann transport, 4 runs (10 atoms, 5 bands): from 2 s (148 irreducible k-points) to 52 s (3,120 irreducible k-points) on 4 vCPUs (AMD EPYC), summing to 62 s.", "Together these used 41 vCPU-minutes."]}}